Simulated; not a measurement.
{"formula": "Cs2Hg3I8", "space_group": "Cm", "property": "refractive index and optical absorption", "method": {"name": "r²SCAN+rVV10 by independent particles, moved to HSE06's gap, without excitons, local fields, phonons or spin–orbit coupling", "program": "dft", "known_error": "In our tests on 54 crystals with direct gaps over 1.2 eV, it missed the refractive index measured below the gap by 3% on average, while Abbe numbers were about a quarter too high, and absorption near the edge was often only half the measured."}, "notes": ["If p, d or f levels of Hg and I form a band edge, spin–orbit coupling mixes them, which can shrink the spread between polarisations.", "The onsets share the error of HSE06's gap. In our tests on 150 semiconductors to which it gave 1 to 4 eV, HSE06 missed the measured gap by 0.3 eV on average, and was up to about 1 eV too narrow in ionic ones.", "The remaining notes are on the crystal's structure and ground state.", "The gap of a halide in r²SCAN+rVV10 is typically 25 to 35% too narrow, by our tests.", "With spin–orbit coupling a gap in r²SCAN+rVV10 is usually too narrow, so it needn't be nearer the real one than the gap without."], "caution": "Some of these results are doubtful; see the notes after them.", "values": {"refractive_index_at_long_wavelengths": 2.11, "electronic_permittivity": 4.46, "refractive_index_at_589_nm": 2.27, "refractive_index_at_589_nm_by_polarisation": {"along b": 2.21, "at 17° from a": 2.24, "at 37° from c": 2.36}, "birefringence_at_long_wavelengths": 0.114, "birefringence_at_589_nm": 0.154, "abbe_number": null, "onset_of_direct_absorption_at_1_per_μm_eV": 2.66, "onset_above_band_gap_eV": 0.05, "onset_of_direct_absorption_at_10_per_μm_eV": 3.17, "direct_absorption_at_589_nm_per_μm": 0, "efficiency_of_an_ideal_solar_cell_0.5_μm_thick_by_direct_absorption_percent": 9.4}, "structure": {"cell": {"a": 7.37, "b": 21.858, "c": 7.665, "beta": 110.16}, "sites": [["Cs", "4b", 0, 0.1309, 0], ["Hg", "2a", 0.2257, 0, 0.5516], ["Hg", "4b", 0.3784, 0.1942, 0.6405], ["I", "2a", 0.3204, 0, 0.9272], ["I", "2a", 0.8759, 0, 0.2753], ["I", "4b", 0.0101, 0.3067, 1.0202], ["I", "4b", 0.4606, 0.3086, 0.4961], ["I", "4b", 0.4777, 0.0943, 0.4646]], "relaxed_in": "r²SCAN+rVV10", "starting_structure": "a calculated one from the Materials Project"}, "ground_state": {"method": "r²SCAN+rVV10", "program": "dft", "energy_above_hull_meV_per_atom": 0, "magnetic_order": "none"}, "notes_on_the_results": {"notes": ["Every transition is moved up by 0.58 eV, which makes the least direct gap 2.61 eV, as in HSE06. That is also its band gap.", "The transition across r²SCAN+rVV10's least direct gap, at Γ, is allowed: its Kane energy 2|p|²/m is 1.81 eV, as a mean over polarisations. Another strong transition lies only 0.12 eV higher, and isn't counted.", "Some polarisation reaches 1 per μm at 2.62 eV, and at 2.75 eV all of them do, a spread of 0.14 eV. The first polarisation lies at 7° from a and the last nearly perpendicular to the ab plane, 89° apart.", "Up to 10 eV, the mean ε₂, smoothed, has peaks of 5.1 at 3.9 eV and 5.9 at 7.3 eV.", "The mean index rises by 0.1921 from 656 to 486 nm, for an Abbe number of 6.6, which doesn't count, since the crystal absorbs at or near those wavelengths.", "Sunlight (AM1.5G) offers 4.9 mA/cm² above the band gap of 2.61 eV, of which a film 500 nm thick on a mirror, with no reflection at its front, absorbs 4.4. With only the radiative loss of a perfect absorber with that gap, a film's efficiency would be 9.4%.", "Spin–orbit coupling, which is left out, narrows the least direct gap by 0.30 eV, and may move the onsets by as much."]}, "run_times": {"this_property": ["HSE06 single point with band energies (13 atoms, 20 k-points, bands at 4 k-points): 94 s on 32 vCPUs (AMD EPYC).", "r²SCAN+rVV10 single point with independent-particle optics, 2 runs (13 atoms, 40 k-points): 66 s (1 k-point for the optics, 30 empty bands) and 22 min (95 empty bands) on 4 vCPUs (AMD EPYC).", "Together these used 2.4 vCPU-hours."]}}